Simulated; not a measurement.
{"formula": "Y4GeCSb", "space_group": "Cmcm", "property": "optical response and colour of a metal", "method": {"name": "r²SCAN", "program": "dft", "known_error": "In our tests on 21 metals, its reflectance near 633 nm missed the measured one by 4 percentage points in the median, but by 19 to 28 in copper, TiN and AuAl₂, and in an earlier test by 38 in VN."}, "notes": ["The spectrum is that of independent particles, without local fields or spin–orbit coupling. The free electrons' damping isn't calculated, but taken as 0.1 eV. The transitions between bands are smeared by 0.1 eV, and their lifetimes, which would smooth peaks and dips, are left out.", "A reflectance is a flat surface's at normal incidence, and the colour is that of its mirror reflection in daylight. They and ε are means over polarisations. The film is free-standing and has that mean ε, and the sunlight is AM1.5G. The sphere is far smaller than the wavelength, and a value for a range is a mean over photon energy.", "The lowest plasmon is taken as the first energy at which ε₁ rises through zero with an ε₂ under 2, or under 5 if that zero is sharp. The strongest peak of energy loss can lie far higher. Over 8 eV ε₁ often grazes zero, so the plasmon can be many eV wide, and another zero could have counted. Its energy hasn't been tested against measurement."], "structure": {"cell": {"a": 6.702, "b": 15.412, "c": 6.713}, "sites": [["Y", "4c", 0, 0.0824, 0.25], ["Y", "4c", 0, 0.4087, 0.25], ["Y", "8d", 0.25, 0.25, 0], ["Ge", "4c", 0, 0.8865, 0.25], ["C", "4c", 0, 0.2471, 0.25], ["Sb", "4c", 0, 0.6071, 0.25]], "relaxed_in": "r²SCAN", "starting_structure": "a calculated one from the Alexandria database"}, "values": {"unscreened_plasma_energy_of_free_electrons_eV": 2.39, "least_unscreened_plasma_energy_over_polarisations_eV": 2.33, "polarisation_of_plasmon_and_onset": "none, as they are those of the mean ε", "lowest_plasmon_eV": 14.48, "interband_onset_eV": null, "reflectance_percent": {"450 nm": 38, "550 nm": 41, "633 nm": 39, "650 nm": 38}, "permittivity_at_633_nm": {"ε1": 8.2, "ε2": 11}, "interband_ε2": {"0.5 eV": 26, "0.75 eV": 20, "1 eV": 14, "1.25 eV": 10, "1.5 eV": 9.3, "2 eV": 12, "3 eV": 12, "5 eV": 8.4}, "colour_CIELAB": {"L*": 70, "a*": -2, "b*": 2, "C*": 3}, "sunlight_absorbed_by_an_opaque_piece_percent": 58, "daylight_through_a_10_nm_film_percent": 34, "width_of_hyperbolic_range_eV": 0.0, "absorption_of_a_small_sphere_in_water_um2_per_um3": {"400 to 700 nm": 14, "700 to 1350 nm": 7.8}, "mean_interband_ε2_from_800_to_2500_nm": 15}, "ground_state": {"method": "r²SCAN", "program": "dft", "energy_above_hull_meV_per_atom": 36, "magnetic_order": "none"}, "notes_on_the_results": {"notes": ["The free electrons' plasma energy is 2.39 eV (2.4 along a, 2.3 along b and 2.5 along c). The mean ε₁ first rises through zero at 0.99 eV, but with an ε₂ of 15 that is too damped to count as a plasmon. The lowest zero that is sharp, or has little loss, is the plasmon at 14.48 eV.", "Up to 8 eV, the mean ε₂ of the transitions between bands has a local peak of 13 at 2.2 eV. It is already over 1 at 0.3 eV, the lowest energy that is looked at, so no onset is given. A clear window, in which it stays under 1 just above the plasmon, is looked for only where the plasmon lies under 5 eV.", "At 633 nm, depending on the polarisation, it reflects 38% along a, 42% along b and 36% along c, a contrast of 5 points by the unrounded values.", "The absorption of a small sphere of it in water has no strong, clear peak between 0.5 and 5 eV, but rises to 55 μm² per μm³ by 5 eV. The sphere's plasmon needs ε₁ near −3.5 and a small ε₂.", "From 4.59 eV to 6.01 eV, ε₁ is negative for one polarisation and positive for another, and that is the widest of several such stretches. But to count as hyperbolic it has to be larger in size than ε₂ in both, and no such range is 0.05 eV wide. Within that stretch it comes nearest at 4.96 eV, where ε is −1.4 + 8.6i along a, 1.7 + 7.9i along b and −1.8 + 8.8i along c."]}, "run_times": {"this_property": ["r²SCAN single point with independent-particle optics (14 atoms, 200 k-points, 100-point k-mesh for the optics, 215 bands, k·p interpolation between the k-points): 2.4 min on 4 vCPUs (Intel Xeon)."]}}